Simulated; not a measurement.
{"formula": "C14H9Cl2NO5", "space_group": "P-1", "property": "effective masses", "method": {"name": "r²SCAN+rVV10 without spin–orbit coupling or phonons, as the bare bands' conductivity masses, averaged over each edge's carriers at 300 K", "program": "The DFT code and BoltzTraP2 26.3.1"}, "notes": ["A carrier's mass is the harmonic mean over directions.", "The distance to the next band is the least at one k-point, among the states within 0.1 eV of the edge.", "A density-of-states mass gives the effective density of states at 300 K, and can lie under the conductivity mass where a band isn't parabolic.", "Values are capped at 50 mₑ. A heavier mass is only rough, and the interpolation's noise can make it far too light.", "Coordinates of k are in the reciprocal axes of the conventional cell.", "The remaining notes are on the crystal's structure and ground state.", "In a crystal of molecules, the gap in r²SCAN+rVV10 was typically 35 to 45% narrower than by G₀W₀ in our tests."], "structure": {"cell": {"a": 8.465, "b": 9.695, "c": 10.322, "alpha": 62.66, "beta": 68.4, "gamma": 69.96}, "sites": [["C", "2i", 0.0008, 0.2436, 0.0883], ["C", "2i", 0.0142, 0.5826, 0.7544], ["C", "2i", 0.1335, 0.3016, 0.2225], ["C", "2i", 0.1408, 0.2159, 0.1428], ["C", "2i", 0.1475, 0.645, 0.8822], ["C", "2i", 0.1428, 0.1518, 0.5285], ["C", "2i", 0.1573, 0.5567, 0.8044], ["C", "2i", 0.1561, 0.0884, 0.6751], ["C", "2i", 0.2773, 0.2191, 0.4125], ["C", "2i", 0.3013, 0.092, 0.7054], ["C", "2i", 0.3418, 0.6805, 0.2778], ["C", "2i", 0.4215, 0.2263, 0.443], ["C", "2i", 0.4179, 0.8106, 0.3827], ["C", "2i", 0.4338, 0.1644, 0.59], ["H", "2i", 0.006, 0.1791, 0.0243], ["H", "2i", 0.0309, 0.146, 0.5054], ["H", "2i", 0.0551, 0.0338, 0.7674], ["H", "2i", 0.2577, 0.1288, 0.1228], ["H", "2i", 0.2707, 0.466, 0.7856], ["H", "2i", 0.2461, 0.6322, 0.3819], ["H", "2i", 0.2803, 0.7895, 0.1996], ["H", "2i", 0.4086, 0.594, 0.2253], ["H", "2i", 0.4784, 0.7171, 0.6494], ["O", "2i", 0.1875, 0.9759, 0.9606], ["O", "2i", 0.2666, 0.8633, 0.4298], ["O", "2i", 0.2798, 0.2806, 0.2643], ["O", "2i", 0.4611, 0.9821, 0.8802], ["O", "2i", 0.4753, 0.7116, 0.3105], ["N", "2i", 0.3175, 0.0126, 0.8587], ["Cl", "2i", 0.0192, 0.4638, 0.6693], ["Cl", "2i", 0.3243, 0.6131, 0.9467]], "relaxed_in": "r²SCAN+rVV10", "starting_structure": "a measured one from the Crystallography Open Database"}, "values": {"electron_mass_mₑ": 39, "electron_masses_by_direction_mₑ": {"at 16° from a": 19, "at 10° from [10−1]": 46, "at 4° from the normal to the ac plane": "over 50"}, "electron_density_of_states_mass_mₑ": 14, "effective_density_of_conduction_states_at_300_K_per_cm3": 1.3e+21, "conduction_bottom_at": "zone-boundary point k = (0.5, 0, 0)", "distance_to_the_next_conduction_band_eV": 0.0, "hole_mass_mₑ": 6.3, "hole_masses_by_direction_mₑ": {"at 13° from [101]": 3.1, "at 21° from the normal to the bc plane": 8.2, "at 14° from the normal to the ac plane": 31}, "hole_density_of_states_mass_mₑ": 6.5, "effective_density_of_valence_states_at_300_K_per_cm3": 4.2e+20, "valence_top_at": "zone-boundary point k = (0.5, 0, 0.5)", "distance_to_the_next_valence_band_eV": 0.0}, "ground_state": {"method": "r²SCAN+rVV10", "program": "dft", "energy_above_hull_meV_per_atom": 394, "magnetic_order": "none"}, "notes_on_the_results": {"notes": ["Electrons, whose edge lies at the zone-boundary point k = (0.5, 0, 0): 19.1 mₑ at 16° from a, 46.0 at 10° from [10−1] and 400 at 4° from the normal to the ac plane, with a harmonic mean of 39.2. Their density-of-states mass, with all bands and valleys, is 14.2 mₑ. At the edge's own wavevector, the next band lies 0.11 eV higher. Among the states within 0.1 eV of the edge, that vertical distance falls to zero.", "The remaining notes are on the crystal's structure and ground state.", "Its volume ends 5% smaller than in the measured structure from which it began. The calculation leaves out thermal and zero-point expansion."], "on_the_method": {"known_error": "We have no test on crystals of molecules or on bands as narrow as its electrons' and holes', whose masses depend strongly on the functional, and whose real carriers often hop as small polarons."}}, "run_times": {"this_property": ["r²SCAN+rVV10 single point with band energies, 6 runs (62 atoms, 3×3×3 k-mesh): from 28 s (bands at 1 k-point) to 2.5 min (bands at 320 k-points) on 16 vCPUs, summing to 6.6 min.", "BoltzTraP2, band interpolation and Boltzmann transport (62 atoms, 6 bands, 377 irreducible k-points): 5 s on 4 vCPUs (AMD EPYC).", "Together these used 1.8 vCPU-hours."]}}